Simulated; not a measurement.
{"formula": "CaAgAuGa2", "space_group": "Imm2", "property": "orbital make-up of the electronic states", "method": {"name": "r²SCAN, with Löwdin's projections of the states", "program": "our DFT code", "known_error": "In our tests on 61 crystals, our DFT code and VASP agreed within 0.05 eV on a centre and 1 point on a share nine times in ten, but another choice of orbitals often changes a share by 10 to 60% of itself, and typically moves a centre by 0.1 eV, or by 0.3 for an early metal's d and 0.7 for a metal's p."}, "notes": ["Our DFT code projects the states on free atoms' orbitals, made orthogonal by Löwdin's method, and our own script averages over energy, so counts and shares are approximate.", "A shell's centre is the mean energy of the middle 80% of its filled states, over all its element's atoms, and its marks are the means around their 10% and 90% points. Its count includes its share of the bonds, so a formally empty shell has one too.", "Energies are from the Fermi level, and states are counted down to −12 eV, or −17 for Ga 4s and Ga 4p. A shell may have gaps between its marks, so its centre is a mean and needn't be a level. Weight in a distant band can pull a mark far out, and the centre too.", "Densities of states are of both spins, and are converged to about 5%, except beside narrow peaks and in dips. Those at the Fermi level are averaged over about 0.1 eV, so beside a steep edge they take in its tail.", "The rest of the states lies in shells that aren't named, such as most elements' outer s, or in no orbital, as between the atoms. Most metals' empty p shells aren't projected on, so their neighbours' counts and shares take in part of that weight.", "The empty d shell of Ca is projected on for the shares, and not for the counts.", "The d shell of Ca is wide enough to take in part of the neighbours' states, so its weight at the Fermi level can be too high.", "These states are calculated without spin–orbit coupling, which would split Au 5d."], "values": {"filled_shells": {"Ag 4d": {"electrons_per_atom": 9.8, "centre_eV": -5.17, "lower_mark_eV": -6.1, "upper_mark_eV": -3.8}, "Au 5d": {"electrons_per_atom": 9.7, "centre_eV": -4.97, "lower_mark_eV": -6.0, "upper_mark_eV": -3.7}, "Ga 4s": {"electrons_per_atom": 1.3, "centre_eV": -6.48, "lower_mark_eV": -9.2, "upper_mark_eV": -1.6}, "Ga 4p": {"electrons_per_atom": 2.6, "centre_eV": -3.02, "lower_mark_eV": -6.9, "upper_mark_eV": -0.4}}, "states_at_the_fermi_level_per_eV_per_atom": 0.47, "mean_states_per_eV_per_atom_in_ranges_from_the_fermi_level": {"−1.5 to 0 eV": 0.38, "−0.3 to 0 eV": 0.41, "0 to 0.3 eV": 0.43, "0 to 1.5 eV": 0.34}, "shares_at_the_fermi_level_percent": {"Ga 4p": 47, "Ca 3d": 22, "Ga 4s": 5, "Au 5d": 4, "Ag 4d": 3, "the rest": 19}, "states_at_the_fermi_level_per_eV_per_atom_of_its_element": {"Ca 3d": 0.51, "Ag 4d": 0.077, "Au 5d": 0.096, "Ga 4s": 0.06, "Ga 4p": 0.55}}, "structure": {"cell": {"a": 4.209, "b": 4.337, "c": 11.246}, "sites": [["Ca", "2a", 0, 0, 0], ["Ag", "2b", 0, 0.5, 0.2624], ["Au", "2a", 0, 0, 0.6018], ["Ga", "2a", 0, 0, 0.3806], ["Ga", "2b", 0, 0.5, 0.7423]], "relaxed_in": "r²SCAN", "starting_structure": "a calculated one from the Alexandria database"}, "ground_state": {"method": "r²SCAN", "program": "our DFT code", "energy_above_hull_meV_per_atom": 63, "magnetic_order": "none"}, "notes_on_the_results": {"notes": ["Within 1.5 eV of the Fermi level the density of states, per eV and atom and averaged over about 0.1 eV, is highest (0.47) at the Fermi level. Within 1.5 eV of the Fermi level it is lowest (0.27) at the upper end of that range."]}, "run_times": {"this_property": ["Our DFT code, r²SCAN single point with density of states, 2 runs (5 atoms, 9×9×9 k-mesh, 17×17×17 k-mesh for the density of states): 23 to 31 s each on 16 vCPUs (AMD EPYC).", "Of these, the runs added for the analysis of the shells (methods run: r²SCAN) used 6.1 vCPU-minutes.", "Of these, the runs added for the analysis of the Fermi level (methods run: r²SCAN) used 8.3 vCPU-minutes.", "A calculation may also rest on runs that weren't added for it."]}}